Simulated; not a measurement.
{"formula": "La2Rh4AuSn3", "space_group": "P-4m2", "property": "orbital make-up of the electronic states", "method": {"name": "r²SCAN, with Löwdin's projections of the states", "program": "our DFT code", "known_error": "In our tests on 61 crystals, our DFT code and VASP agreed within 0.05 eV on a centre and 1 point on a share nine times in ten, but another choice of orbitals often changes a share by 10 to 60% of itself, and typically moves a centre by 0.1 eV, or by 0.3 for an early metal's d and 0.7 for a metal's p."}, "notes": ["Our DFT code projects the states on free atoms' orbitals, made orthogonal by Löwdin's method, and our own script averages over energy, so counts and shares are approximate.", "A shell's centre is the mean energy of the middle 80% of its filled states, over all its element's atoms, and its marks are the means around their 10% and 90% points. Its count includes its share of the bonds, so a formally empty shell has one too.", "Energies are from the Fermi level, and states are counted down to −12 eV, or −17 for La 5d, Sn 5s and Sn 5p. A shell may have gaps between its marks, so its centre is a mean and needn't be a level. Weight in a distant band can pull a mark far out, and the centre too.", "Densities of states are of both spins, and are converged to about 5%, except beside narrow peaks and in dips. Those at the Fermi level are averaged over about 0.1 eV, so beside a steep edge they take in its tail.", "The rest of the states lies in shells that aren't named, such as most elements' outer s, or in no orbital, as between the atoms. Most metals' empty p shells aren't projected on, so their neighbours' counts and shares take in part of that weight.", "The d shell of La is wide enough to take in part of the neighbours' states, so its weight in the filled states and at the Fermi level can be too high.", "The f shell of La is empty in the free atom, so its count is mixed in from other states, and its weight in the filled states and at the Fermi level depends much on the projection.", "These states are calculated without spin–orbit coupling, which would split Au 5d and Sn 5p."], "structure": {"cell": {"a": 4.383, "c": 11.17}, "sites": [["La", "2g", 0, 0.5, 0.2595], ["Rh", "1a", 0, 0, 0], ["Rh", "1b", 0.5, 0.5, 0], ["Rh", "2g", 0, 0.5, 0.6432], ["Au", "1c", 0.5, 0.5, 0.5], ["Sn", "1d", 0, 0, 0.5], ["Sn", "2g", 0, 0.5, 0.8745]], "relaxed_in": "r²SCAN", "starting_structure": "a calculated one from the Alexandria database"}, "values": {"filled_shells": {"La 5d": {"electrons_per_atom": 2.0, "centre_eV": -2.48, "lower_mark_eV": -6.6, "upper_mark_eV": -0.4}, "La 4f": {"electrons_per_atom": 0.2, "centre_eV": -1.68, "lower_mark_eV": -4.3, "upper_mark_eV": -0.2}, "Rh 4d": {"electrons_per_atom": 8.5, "centre_eV": -2.27, "lower_mark_eV": -4.1, "upper_mark_eV": -1.1}, "Au 5d": {"electrons_per_atom": 9.6, "centre_eV": -4.72, "lower_mark_eV": -5.4, "upper_mark_eV": -2.2}, "Sn 5s": {"electrons_per_atom": 1.3, "centre_eV": -7.94, "lower_mark_eV": -8.9, "upper_mark_eV": -3.6}, "Sn 5p": {"electrons_per_atom": 2.6, "centre_eV": -3.09, "lower_mark_eV": -5.1, "upper_mark_eV": -0.7}}, "states_at_the_fermi_level_per_eV_per_atom": 0.5, "mean_states_per_eV_per_atom_in_ranges_from_the_fermi_level": {"−1.5 to 0 eV": 0.79, "−0.3 to 0 eV": 0.51, "0 to 0.3 eV": 0.59, "0 to 1.5 eV": 0.62}, "shares_at_the_fermi_level_percent": {"Rh 4d": 37, "La 5d": 22, "Sn 5p": 22, "Sn 5s": 4, "La 4f": 3, "Au 5d": 3, "the rest": 9}, "states_at_the_fermi_level_per_eV_per_atom_of_its_element": {"La 5d": 0.56, "La 4f": 0.084, "Rh 4d": 0.46, "Au 5d": 0.13, "Sn 5s": 0.062, "Sn 5p": 0.37}}, "ground_state": {"method": "r²SCAN", "program": "our DFT code", "energy_above_hull_meV_per_atom": 65, "magnetic_order": "none"}, "notes_on_the_results": {"notes": ["Within 1.5 eV of the Fermi level the density of states, per eV and atom and averaged over about 0.1 eV, is highest (1.75) at the lower end of that range. Within 1.5 eV of the Fermi level it is lowest (0.39) at the upper end of that range."]}, "run_times": {"this_property": ["Our DFT code, r²SCAN single point with density of states (10 atoms, 256 k-points, 1,350-point k-mesh for the density of states): 42 s on 16 vCPUs (AMD EPYC)."]}}